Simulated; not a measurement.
{"formula": "La3Y2Mg3", "space_group": "Immm", "property": "plasma frequency and Fermi velocity", "method": {"name": "r²SCAN", "program": "The DFT code and BoltzTraP2 26.3.1", "known_error": "In our tests on 28 metals, its plasma frequencies missed the measured ones by 13% in the median and were mostly too high, most of all in the magnets Fe and FeSn, at 1.7 and 2.6 times the measured."}, "notes": ["BoltzTraP2 interpolated the bands from 2715 irreducible k-points. The sums over the Fermi surface are at 300 K, without spin–orbit coupling. The plasma frequency is Drude's, unscreened. All electrons are taken to have one mean free path λ, which isn't calculated. Correlations that make electrons heavier are left out.", "These are the figures of the magnetic order that is given, and can change much with that order."], "caution": "The crystal's structure or ground state is in some doubt; see the notes after the results.", "structure": {"cell": {"a": 3.858, "b": 5.723, "c": 23.122}, "sites": [["La", "2a", 0, 0, 0], ["La", "4j", 0.5, 0, 0.3744], ["Y", "4i", 0, 0, 0.2352], ["Mg", "2c", 0.5, 0.5, 0], ["Mg", "4j", 0.5, 0, 0.1217]], "relaxed_in": "r²SCAN", "starting_structure": "a calculated one from the Alexandria database"}, "values": {"plasma_frequency_eV": 2.47, "rms_fermi_velocity_1e5_m_per_s": 2.53, "resistivity_times_mean_free_path_1e-16_ohm_m2": 22.1, "lowest_plasma_frequency_eV": 1.87, "highest_plasma_frequency_eV": 2.86, "resistivity_times_mean_free_path_along_best_axis_1e-16_ohm_m2": 16.2, "resistivity_times_mean_free_path_along_worst_axis_1e-16_ohm_m2": 36.3, "spin_polarisation_of_current_percent": -8}, "ground_state": {"method": "r²SCAN", "program": "dft", "energy_above_hull_meV_per_atom": 24, "magnetic_order": "ferromagnetic", "kind_of_order_is_decided_in_this_method": false}, "notes_on_the_results": {"notes": ["The plasma frequency is 2.86 eV along b, 2.58 along a and 1.87 along c, with a root mean square of 2.47.", "The resistivity times λ is 16.2 × 10⁻¹⁶ Ω m² along b, 21.4 along a and 36.3 along c, with a harmonic mean of 22.1.", "The mean plasma frequency is 1.68 eV for the majority spin and 1.81 eV for the minority spin, which add in squares. In these sums the two spins have 0.59 and 0.57 states per eV and atom, with root-mean-square velocities of 2.42 and 2.64 × 10⁵ m/s. With one relaxation time, the current's spin polarisation is 8%, in favour of the minority spin.", "The remaining notes are on the crystal's structure and ground state.", "The magnetic order is undecided, since the lowest states are too close to rank with confidence. DFT often gives a metal weak moments that the real one lacks, so this one's may not be real."]}, "run_times": {"this_property": ["r²SCAN single point with band energies, 11 runs (8 atoms, 400 k-points, spin-polarised): from 34 s (bands at 320 k-points) to 99 s (bands at 905 k-points) on 16 vCPUs (AMD EPYC), summing to 11 min.", "BoltzTraP2, band interpolation and Boltzmann transport, 5 runs (8 atoms): from 4 s (14 bands, 65 irreducible k-points) to 67 s (15 bands, 2,715 irreducible k-points) on 4 vCPUs (AMD EPYC), summing to 95 s.", "Together these used 2.9 vCPU-hours."]}}